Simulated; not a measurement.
{"formula": "YbP", "space_group": "Fm-3m", "property": "relaxed structure and ground state", "method": {"name": "r²SCAN+D4", "program": "dft", "in_general": "The crystal is relaxed with density functional theory in a plane-wave PAW code, using r²SCAN+D4, with spin. That is r²SCAN, a meta-GGA functional, with the D4 correction for dispersion forces. DFT starts from a learned potential's guess (PET-MAD or PET-OMat) where that lies near the starting structure, and from the starting structure too where the guess goes far. A few collinear magnetic orders are tried wherever a moment survives, and the relaxation keeps the starting symmetry unless such an order lowers it. All this is at 0 K, for perfectly ordered crystals, without zero-point energy, spin–orbit coupling or a Hubbard U. D4 adds an attraction between pairs of atoms, whose strength goes by their elements, their numbers of neighbours and their estimated charges, and a term for triples. For many elements the pairs' strength can change abruptly with the number of neighbours, which put steps of up to 40 meV per atom in the energies of their measured crystals as we scaled the cells. Such steps turned up with Be, Na, Mg, K, Ca, Cr, Mn, Fe, Co, Ni, Rb, Sr, Tc, Ru, Pd, In, Sn, Cs, Ba, Eu, Re, Os, Tl and Pb, though seldom with some of them. Smaller ones, of up to about 7 meV per atom, also turned up with some of the other elements, most often Mo and W.", "caveats": ["r²SCAN binds trivalent Yb too weakly, by about 0.6 eV for each Yb atom beyond its usual error, and divalent YbCl₂ by 0.4, in our tests against measurement. It also puts Yb's filled 4f levels too high, which narrows the gap of a compound of divalent Yb or closes it."]}, "notes": ["r²SCAN binds trivalent Yb too weakly, by about 0.6 eV for each Yb atom beyond its usual error, and divalent YbCl₂ by 0.4, in our tests against measurement. It also puts Yb's filled 4f levels too high, which narrows the gap of a compound of divalent Yb or closes it."], "caution": "Some of these results are doubtful; see the notes after them.", "structure": {"cell": {"a": 5.588}, "sites": [["Yb", "4a", 0, 0, 0], ["P", "4b", 0.5, 0.5, 0.5]], "relaxed_in": "r²SCAN+D4", "starting_structure": "a calculated one from the Materials Project", "before_relaxation": {"space_group": "Fm-3m", "cell": {"a": 5.8}, "sites": [["Yb", "4a", 0, 0, 0], ["P", "4b", 0.5, 0.5, 0.5]]}}, "values": {"volume_Å3_per_atom": 21.81, "density_g_per_cm3": 7.77, "formation_energy_eV_per_atom": -1.467, "band_gap_eV": 0.0, "magnetic_order": "ferromagnetic", "net_spin_moment_μB_per_formula_unit": 0.69, "largest_atomic_spin_moment_μB": 0.63}, "notes_on_the_results": {"notes": ["Relaxed YbP: space group Fm-3m, 2 atoms in the primitive cell, 21.81 Å³ per atom, 7.77 g/cm³", "Neighbours: Yb has 6 P at 2.79 Å [YbP₆ octahedron]. P has 6 Yb at 2.79 Å. The shortest Yb–Yb distance is 3.95 Å.", "Formation energy: −1.467 eV per atom, from fcc Yb (space group Fm-3m) and black P (space group Cmce; measured enthalpies usually start from red P or else from white P, which lies higher).", "Magnetism: undecided, since an order that lay near or below parallel spins in rougher runs has no final run on this structure. The results here are for the lowest that has one, which is ferromagnetic, with a net moment of 0.69 μB per formula unit (μ₀M = 0.185 T). The moments within atomic spheres, whose radii are about 0.4 of each atom's shortest bond and so grow with it, are Yb 0.63, P 0.04 μB.", "This is the lowest state found from four collinear starts. On the structure to which parallel spins first relaxed, rougher runs with fewer k-points give the states these energies in meV per Yb, by the share of Yb–Yb pairs that are opposed: half at 3.95 Å (0.5 μB on Yb), −18.0; 2/3 at 3.95 Å, −13.5; parallel (0.4 μB on Yb), 0; no moments, +5.4. With each relaxed and with the full k-points, the best other state lies 31 meV per Yb higher.", "Parallel spins gain 50 meV per Yb by a distortion that changes the crystal's symmetry, to which an opposed order led. Much of that gain may come from another filling of the f orbitals, and not from the atoms' moves.", "That distortion strains the crystal by up to 0.9%, which is averaged out in the structure above.", "Another order, which lay 13.5 meV per Yb below parallel spins in the rougher runs, has no final run on this state's structure. So their lead may be smaller, and none is counted.", "Band gap (r²SCAN+D4): none, so it is a metal. The density of states at the Fermi level, averaged over about 0.1 eV, is 2.14 per eV per atom. Its spin polarisation is 79%, in favour of the minority spin."], "on_the_method": {"caveats": ["Another order, which lay 13.5 meV per Yb below parallel spins in the rougher runs, has no final run on this state's structure. So their lead may be smaller, and none is counted."]}}, "run_times": {"this_calculation": ["r²SCAN+D4 single point, 9 runs: from 4 s (2 atoms, 6×6×6 k-mesh, spin-polarised) to 2.4 min (4 atoms, 864 k-points, spin-polarised, light settings) on 4 vCPUs, summing to 5.9 min.", "r²SCAN+D4 relaxation, 6 runs (spin-polarised): from 25 s (2 atoms, 12×12×12 k-mesh, 5 steps) to 50 s (4 atoms, 500 k-points, 4 steps) on 4 vCPUs (AMD EPYC), summing to 3.6 min.", "r²SCAN+D4 relaxation, 2 runs (4 atoms, 2,916 k-points, spin-polarised): 44 s (4 steps) and 2.5 min (5 steps) on 16 vCPUs (AMD EPYC).", "r²SCAN+D4 single point with band energies, 2 runs (2 atoms, 17×17×17 k-mesh, bands at 505 k-points, spin-polarised): 48 to 53 s each on 4 vCPUs (AMD EPYC).", "Together these used 98 vCPU-minutes."]}}